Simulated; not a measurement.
{"formula": "Nd3FeO6", "space_group": "Cmc2_1", "property": "relaxed structure and formation energy", "method": {"name": "r²SCAN+U (U = 2.5 eV on Fe)", "program": "our DFT code", "known_error": "On oxides and halides with a U in our tests, it missed measured formation enthalpies by 0.03 eV per atom and volumes by 1% on average. Its competing phases and elements may have used any of our builds. Put on one zero, their energies agreed within 0.13 meV per atom in nine of ten, but about one magnetic run in fifty ended in another state."}, "notes": ["A learned potential took the relaxation's first steps, and DFT finished it. No distortion of lower symmetry was looked for, except any that an order of spins or orbitals brings, so the crystal may be unstable against one.", "The hull is built from a list of measured and predicted phases of these elements, in the same method. Most of those were relaxed by a learned potential and then loosely by DFT, which in a few left the potential's cell as it was.", "The energies of the metals with a U, and of O₂, F₂ and Cl₂, each have a shift that is fitted to measured formation enthalpies.", "A label such as Nd1 counts that element's sites, in the structure's order.", "The formation energy is relative to double hcp Nd, Fe's fitted energy and O₂'s fitted energy.", "Our list of phases has no other structure of this formula, so none was compared.", "Nd is calculated as trivalent, with its 4f electrons held in the core, so their moment and levels are left out. Its PAW file is pslibrary's, regenerated with an added f projector that was set by agreement with VASP.", "Holding 4f in the core leaves false steps in formation energy from one lanthanide to the next. In our tests against measurement, and relative to La₂O₃, the sesquioxides in plain r²SCAN are bound too weakly by 0.4 eV for each Pr, 0.25 for Nd and 0.1 for Sm, and too strongly by up to 0.1 for Tb to Er and 0.2 for Tm. Gd's and Lu's, with 4f in the valence, are 0.15 and 0.2 too weak on that scale. The steps are smaller in alloys. The energy above the hull mostly cancels these steps. A frozen 4f shell overstates the lanthanides' contraction. In our r²SCAN tests against measured cells, insulators' volumes were typically 2% too large with Pr or Nd and 1 to 2% too small with Dy to Tm, against 0.5% too large with Y, La or Lu.", "In our tests on oxides, the gap in r²SCAN with a U missed measured ones by 0.5 eV on average, and was about as often too wide as too narrow.", "r²SCAN+U can choose the wrong magnetic order, or give one to a crystal that really has none."], "structure": {"cell": {"a": 9.221, "b": 11.562, "c": 5.634}, "sites": [["Nd", "4a", 0, 0.104, 0], ["Nd", "8b", 0.1926, 0.394, 0.0438], ["Fe", "4a", 0, 0.3082, 0.5759], ["O", "4a", 0, 0.2842, 0.2442], ["O", "4a", 0, 0.4586, 0.7152], ["O", "8b", 0.1544, 0.2393, 0.7469], ["O", "8b", 0.1598, 0.0132, 0.2731]], "relaxed_in": "r²SCAN+U (U = 2.5 eV on Fe)", "before_relaxation": {"source": "a calculated one from the Materials Project", "space_group": "Cmc2_1", "cell": {"a": 9.205, "b": 11.54, "c": 5.62}, "sites": [["Nd", "4a", 0, 0.1041, 0], ["Nd", "8b", 0.1926, 0.3939, 0.0439], ["Fe", "4a", 0, 0.309, 0.5759], ["O", "4a", 0, 0.2838, 0.245], ["O", "4a", 0, 0.4589, 0.7163], ["O", "8b", 0.1542, 0.2397, 0.7461], ["O", "8b", 0.1597, 0.0132, 0.273]]}}, "values": {"formation_energy_eV_per_atom": -3.247, "energy_above_hull_meV_per_atom": 9, "band_gap_eV": 3.18, "gap_is_direct": false, "least_direct_gap_eV": 3.56, "density_g_per_cm3": 6.46, "volume_Å3_per_atom": 15.02, "magnetic_order_without_4f_moments": "ferromagnetic", "kind_of_order_is_decided_in_this_method": true, "net_moment_without_4f_moments_μB_per_formula_unit": 5.0, "dimensions_of_bonding": 3, "is_polar": true, "nearest_neighbours_Å": {"Fe–O": 1.89, "Nd–O": 2.31}, "neighbours": {"Nd1 and Nd2": "7 O at 2.31 to 2.67 Å", "Fe": "4 O (3 at 1.89 and 1 at 1.91 Å) [FeO₄ tetrahedron, angles 97 to 123°]", "O1 and O3": "1 Fe at 1.89 Å and 3 Nd at 2.38 to 2.55 Å", "O2": "1 Fe at 1.91 Å and 4 Nd (2 at 2.64 and 2 at 2.67 Å)", "O4": "4 Nd at 2.31 to 2.38 Å"}, "shortest_distances_of_other_pairs_Å": {"Nd–Fe": 3.33, "Nd–Nd": 3.55}, "lowest_mixture_of_other_formulas": [{"formula": "Nd2O3", "space_group": "Ia-3", "share_of_atoms": 0.5, "formation_energy_eV_per_atom": -3.705, "structure_is_from": "the Materials Project"}, {"formula": "NdFeO3", "space_group": "Pnma", "share_of_atoms": 0.5, "formation_energy_eV_per_atom": -2.806, "structure_is_from": "the Materials Project"}], "energy_above_that_mixture_meV_per_atom": 9}, "notes_on_the_results": {"notes": ["Through its 7 O, Nd1 shares edges with 8 Nd and 1 Fe, and corners with 2 Nd and 1 Fe. Through its 7 O, Nd2 shares a face with 1 Nd, edges with 5 Nd and 1 Fe, and corners with 5 Nd and 3 Fe. Through its 4 O, Fe shares edges with 3 Nd, and corners with 7 Nd.", "The relaxed crystal is itself among the listed phases, one from the Materials Project, and the Materials Project or the COD lists a sample in its space group.", "Occupations of the d shells' natural orbitals, out of 1 for each spin, with U = 2.5 eV on Fe: Fe, majority 1.00 × 2, 0.99 × 3 and minority 0.24, 0.23, 0.20, 0.12 × 2.", "The band gap runs from the top of the valence bands at the zone-boundary point k = (0.5, 0.5, 0) in the majority spin to the bottom of the conduction bands at a point near k = (0, 0, 0.24) in the other. The least direct gap within one spin lies at the zone-boundary point k = (0, 1, 0). Here k is in the reciprocal axes of the conventional cell."]}, "run_times": {"relaxation_and_ground_state": ["The learned potential PET-OMat, first guess at the structure, which DFT may not use (20 atoms): 8 s on 4 vCPUs (AMD EPYC).", "Our DFT code, r²SCAN+U single point, 10 runs (20 atoms): from 14 s (36 k-points, light settings) to 34 s (4×4×4 k-mesh, spin-polarised, light settings) on 4 vCPUs (AMD EPYC), summing to 4.0 min.", "Our DFT code, r²SCAN+U single point, 12 runs (spin-polarised): from 21 s (20 atoms, 120 k-points) to 3.6 min (80 atoms, 32 k-points) on 16 vCPUs (AMD EPYC), summing to 10 min.", "Our DFT code, r²SCAN+U relaxation (20 atoms, 36 k-points, spin-polarised, 6 steps): 22 s on 16 vCPUs (AMD EPYC).", "Our DFT code, r²SCAN+U single point with band energies, 2 runs (20 atoms, 128 k-points, spin-polarised): 33 s (bands at 22 k-points) and 42 s (bands at 56 k-points) on 16 vCPUs (AMD EPYC).", "Together these used 3.4 vCPU-hours."]}}